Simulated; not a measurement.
{"material": "amorphous SiO₂/largely crystalline HfO₂ with an oxide layer of 50% Nd and 50% Sc, at 3.6×10¹⁴ cations/cm²", "family": "thinner and thicker dipole layers between amorphous silica and largely crystalline hafnia", "design": {"dopant": "Sc", "codopant": "Nd", "share": 50, "cations": 4}, "added_cations_1e14_per_cm2": {"Nd": 1.81, "Sc": 1.81}, "method": "Learned potentials made this structure. NEP89 quenched the two films, and PET-MAD relaxed them, and then, with every mass set to 25 u, melted the middle of the stack at 5000 K, held it at 3200 K for 4.5 ps, cooled it to 1400 K in 9 ps and then to 100 K, and relaxed it. r²SCAN in our DFT code at 500 eV (PAW, Γ point, dipole correction) then relaxed it for up to 12 steps, towards 0.12 eV/Å. Atoms tagged 0 stayed where the potentials put them, and those tagged 2 moved as one body. The undoped stacks' and crystalline oxides' values were calculated beforehand in our DFT code, with the same PAW files. A threshold shift is the vacuum step of a blank, which is the same stack with a layer of HfO₂, less this stack's. The learned potential is poor for open 4f shells, so it melted La in place of Nd, and only the DFT relaxation tells the two apart. There Nd is trivalent, with its 4f electrons held in the core, so their levels are left out of the gap. The blank's layer has as many cations as this one. What HSE06 adds to the blank is taken from a blank with eight. No cell was tested for whether bonds still join the silica to the hafnia.", "check_against_measurements": "At this dose the method failed its check. With La, Al and Y, mean shifts from the blank were 0.165 V off, where predicting no shift gives 0.166, though the three came out in the measured order. From the stack with no layer, which wasn't the check's zero, they were 0.05 V off. The measured values were interpolated or scaled from other doses, and the other elements and quantities are unchecked at this one. No measured shift was compared for Nd. Measured with Sc alone, in other stacks: −0.05 V for a whole film of its oxide, with fixed charge taken out (Adachi et al., ECS Transactions 11(4), 157, 2007).", "limits": "There is no silicon channel, gate metal or fixed charge, and the layer was put at the interface by hand. The potentials have no explicit long-range electrostatics. PET-MAD's energies favour large dipoles more than r²SCAN's do, so it probably exaggerates differences between layers. The slab's free faces can set its gap. The melt's height is fixed by an assumed volume for each oxide, which the added thickness mostly repeats.", "note": "This is one small glass. Its step scatters from glass to glass by 0.6 to 1.2 V, depending on the layer, so only the mean of many is a prediction. A state's shares are as our DFT code divides it among the atoms, and another division would give other shares.", "caution": "Some of these results are doubtful; see the notes after them.", "zero_of_the_shifts": "The blank only adds HfO₂ to HfO₂, which should shift nothing, yet its vacuum step lies 0.21 ± 0.05 V from that of the stack with no layer, for an unknown cause. So the zero of these shifts is unsure by about that much, and those from the blank were mostly more negative than the measured ones.", "threshold_shift_of_all_cells_V": {"mean": -0.239, "standard_error": 0.07, "cells": 127, "mean_from_the_stack_with_no_layer": -0.028}, "r2SCAN": {"vacuum_step_hafnia_less_silica_eV": -0.901, "slab_gap_eV": 3.728, "highest_filled_state_shares": {"O": 0.94, "Si": 0.01, "Hf": 0.03, "Sc": 0.01, "Nd": 0.0}, "lowest_empty_state_shares": {"O": 0.52, "Si": 0.47, "Hf": 0.0, "Sc": 0.0, "Nd": 0.0}, "threshold_shift_V": -1.574, "largest_force_left_eV_per_angstrom": 0.097, "dopants": {"Nd": {"effective_coordination_number": 4.72, "oxygen_bond_angstrom": 2.357, "share_of_its_oxygens_on_Si": 0.64, "share_of_its_oxygens_on_Hf": 0.45}, "Sc": {"effective_coordination_number": 4.67, "oxygen_bond_angstrom": 2.072, "share_of_its_oxygens_on_Si": 0.6, "share_of_its_oxygens_on_Hf": 0.5}}, "Si_O_Si_bridges": 43, "oxygens_on_one_Si": 10, "O_O_bonds": 0}, "structure_from_the_learned_potentials": {"cell_angstrom": [10.5, 10.5, 28.0], "elements": "O O O O O O Si Si Si O O O Si O Si Si Si Si O O O O O Si O O O Si O O Si O O O Si O O O Si O O Si O O O O O Si Si O Si O O O O O Si O O Si O Si O Si Si Si O O Si O O O O Hf Hf O Hf Hf O O Hf O O O Hf O O O O O O O Hf O Hf O O O O O Hf Hf O O O Hf Hf Hf O Hf O Hf O O O Hf O Hf O O O O O Hf O O O O O Hf O O Hf O Hf O O O Hf O O Hf Hf O Sc O O O O Nd O Nd Sc O", "tags": "1100110000001101000110000111010110110110110000010000101110000101010101111222211212222121212221212122212221121111211212122121111222121111111122121111111111", "positions_angstrom": [[10.43, 5.41, 12.763], [1.192, 5.266, 15.033], [2.245, 6.961, 6.159], [9.739, 0.756, 5.372], [1.18, 1.378, 11.342], [7.184, 9.613, 10.15], [4.377, 3.445, 6.94], [8.325, 4.834, 6.721], [2.793, 5.748, 7.087], [3.972, 4.904, 6.308], [1.731, 2.239, 9.01], [9.006, 8.667, 5.7], [4.245, 9.145, 11.631], [2.948, 9.739, 12.422], [6.05, 4.673, 8.948], [7.765, 0.172, 11.291], [5.438, 9.182, 6.777], [8.047, 7.608, 6.497], [8.058, 1.578, 7.143], [3.312, 2.791, 11.288], [3.954, 7.899, 10.587], [2.16, 9.079, 7.91], [0.265, 2.458, 6.949], [9.608, 6.411, 8.732], [4.755, 3.789, 8.501], [6.671, 4.21, 10.329], [1.631, 8.204, 14.224], [0.259, 0.083, 11.203], [3.973, 8.956, 6.101], [8.858, 3.714, 11.524], [6.451, 1.424, 7.021], [6.436, 3.169, 12.774], [6.124, 5.472, 15.004], [10.213, 9.863, 7.579], [10.096, 4.744, 11.313], [0.902, 3.971, 10.765], [1.187, 9.284, 5.502], [5.71, 6.289, 9.271], [7.439, 5.976, 14.22], [9.506, 5.06, 7.833], [9.622, 5.936, 10.277], [10.399, 4.692, 14.248], [5.422, 9.258, 8.42], [1.712, 4.614, 7.559], [3.032, 2.526, 6.827], [6.487, 8.022, 6.37], [5.645, 2.652, 6.309], [4.491, 7.29, 9.225], [9.346, 2.083, 6.283], [3.34, 6.514, 8.4], [2.411, 8.58, 6.374], [6.914, 4.845, 7.567], [5.376, 8.906, 12.699], [8.411, 7.38, 8.106], [0.675, 9.512, 10.052], [9.268, 0.577, 10.882], [1.873, 2.653, 10.607], [0.404, 7.352, 8.503], [8.251, 6.157, 5.784], [1.647, 2.975, 7.581], [6.047, 0.08, 6.217], [1.812, 9.63, 13.578], [5.942, 1.275, 8.554], [7.306, 4.124, 11.846], [10.173, 9.781, 5.958], [5.92, 0.089, 9.682], [8.738, 3.546, 5.799], [4.54, 10.394, 10.594], [0.667, 8.96, 8.523], [7.713, 7.576, 14.293], [7.746, 10.335, 12.833], [7.407, 5.55, 12.646], [3.72, 4.49, 16.914], [1.998, 4.434, 21.095], [8.995, 4.427, 21.101], [0.246, 0.292, 20.804], [0.251, 7.017, 22.197], [7.209, 8.03, 18.448], [3.707, 9.436, 16.944], [7.249, 5.543, 20.817], [8.887, 0.122, 17.201], [7.249, 0.294, 20.811], [5.5, 5.873, 22.628], [0.23, 3.014, 20.613], [3.747, 1.764, 22.196], [9.013, 6.866, 18.875], [1.996, 0.624, 22.614], [5.529, 0.275, 14.972], [5.495, 3.062, 22.581], [1.976, 9.431, 18.939], [2.006, 8.317, 22.56], [3.765, 8.266, 20.608], [0.242, 1.765, 22.196], [8.958, 5.396, 14.914], [3.756, 7.019, 22.196], [3.668, 1.516, 16.818], [9.002, 8.314, 22.574], [1.826, 0.299, 14.744], [2.002, 5.877, 22.62], [1.989, 3.064, 22.563], [5.501, 9.679, 21.092], [0.261, 8.001, 18.499], [8.998, 0.619, 22.621], [3.75, 0.294, 20.802], [5.506, 8.315, 22.571], [7.219, 2.68, 18.52], [5.443, 0.284, 16.977], [5.501, 4.428, 21.104], [7.389, 6.586, 17.02], [3.743, 2.89, 18.404], [1.971, 4.166, 18.878], [5.716, 5.288, 16.989], [5.492, 0.619, 22.619], [9.035, 1.587, 18.708], [0.038, 6.656, 16.915], [7.245, 1.765, 22.203], [5.501, 4.173, 18.881], [8.997, 9.678, 21.094], [5.415, 1.666, 18.609], [9.004, 5.872, 22.625], [3.755, 3.015, 20.615], [0.225, 1.369, 16.73], [3.753, 5.541, 20.812], [2.046, 0.224, 17.135], [7.264, 1.331, 16.959], [5.242, 6.918, 18.144], [0.118, 4.082, 17.082], [8.988, 3.062, 22.579], [7.243, 3.012, 20.618], [1.999, 9.683, 21.088], [9.142, 10.318, 15.174], [0.247, 5.54, 20.811], [3.756, 8.215, 18.52], [1.977, 1.615, 18.641], [0.229, 2.691, 18.523], [8.981, 4.114, 19.036], [0.371, 9.974, 12.746], [8.962, 9.368, 18.878], [1.776, 5.277, 17.003], [5.524, 9.395, 18.932], [0.245, 8.264, 20.611], [7.253, 7.019, 22.203], [8.961, 5.378, 17.45], [7.255, 8.263, 20.613], [6.706, 9.39, 14.16], [2.174, 6.933, 18.164], [7.19, 9.306, 16.884], [7.342, 4.048, 17.049], [6.566, 1.237, 10.924], [10.034, 7.984, 14.965], [10.268, 3.101, 14.192], [4.861, 1.711, 12.61], [10.46, 1.231, 14.688], [0.292, 9.297, 16.971]]}, "structure_after_r2SCAN": {"cell_angstrom": [10.5, 10.5, 28.0], "elements": "O O O O O O Si Si Si O O O Si O Si Si Si Si O O O O O Si O O O Si O O Si O O O Si O O O Si O O Si O O O O O Si Si O Si O O O O O Si O O Si O Si O Si Si Si O O Si O O O O Hf Hf O Hf Hf O O Hf O O O Hf O O O O O O O Hf O Hf O O O O O Hf Hf O O O Hf Hf Hf O Hf O Hf O O O Hf O Hf O O O O O Hf O O O O O Hf O O Hf O Hf O O O Hf O O Hf Hf O Sc O O O O Nd O Nd Sc O", "tags": "1100110000001101000110000111010110110110110000010000101110000101010101111222211212222121212221212122212221121111211212122121111222121111111122121111111111", "positions_angstrom": [[10.27, 5.351, 12.687], [1.023, 5.097, 14.835], [2.245, 6.961, 6.159], [9.739, 0.756, 5.372], [1.135, 1.415, 11.337], [7.192, 9.606, 10.081], [4.377, 3.445, 6.94], [8.325, 4.834, 6.721], [2.793, 5.748, 7.087], [3.972, 4.904, 6.308], [1.731, 2.239, 9.01], [9.006, 8.667, 5.7], [4.244, 9.129, 11.628], [2.928, 9.726, 12.399], [6.05, 4.673, 8.948], [7.775, 0.185, 11.184], [5.438, 9.182, 6.777], [8.047, 7.608, 6.497], [8.058, 1.578, 7.143], [3.33, 2.741, 11.286], [3.931, 7.873, 10.601], [2.16, 9.079, 7.91], [0.265, 2.458, 6.949], [9.608, 6.411, 8.732], [4.755, 3.789, 8.501], [6.662, 4.091, 10.268], [1.494, 8.082, 13.979], [0.221, 0.136, 11.101], [3.973, 8.956, 6.101], [8.877, 3.608, 11.349], [6.451, 1.424, 7.021], [6.555, 3.056, 12.756], [5.921, 5.459, 14.696], [10.213, 9.863, 7.579], [10.077, 4.691, 11.222], [0.952, 4.001, 10.738], [1.187, 9.284, 5.502], [5.711, 6.269, 9.308], [7.295, 5.922, 13.994], [9.506, 5.06, 7.833], [9.61, 5.934, 10.26], [10.199, 4.534, 14.11], [5.422, 9.258, 8.42], [1.712, 4.614, 7.559], [3.032, 2.526, 6.827], [6.487, 8.022, 6.37], [5.645, 2.652, 6.309], [4.481, 7.255, 9.256], [9.346, 2.083, 6.283], [3.34, 6.514, 8.4], [2.411, 8.58, 6.374], [6.914, 4.845, 7.567], [5.414, 8.906, 12.646], [8.411, 7.38, 8.106], [0.703, 9.525, 10.031], [9.252, 0.621, 10.705], [1.897, 2.658, 10.605], [0.404, 7.352, 8.503], [8.251, 6.157, 5.784], [1.647, 2.975, 7.581], [6.047, 0.08, 6.217], [1.699, 9.544, 13.439], [5.942, 1.275, 8.554], [7.334, 3.996, 11.75], [10.173, 9.781, 5.958], [5.898, 0.06, 9.648], [8.738, 3.546, 5.799], [4.529, 10.367, 10.576], [0.667, 8.96, 8.523], [7.645, 7.504, 14.074], [7.803, 10.383, 12.725], [7.374, 5.477, 12.438], [3.462, 4.375, 16.612], [1.7, 4.315, 20.774], [8.697, 4.309, 20.78], [-0.052, 0.174, 20.483], [-0.047, 6.899, 21.876], [6.907, 7.928, 18.122], [3.437, 9.349, 16.621], [6.951, 5.424, 20.496], [8.616, 0.008, 16.939], [6.951, 0.175, 20.49], [5.202, 5.755, 22.307], [-0.068, 2.896, 20.292], [3.449, 1.646, 21.876], [8.737, 6.76, 18.564], [1.698, 0.506, 22.293], [5.376, 0.314, 14.668], [5.197, 2.943, 22.26], [1.697, 9.33, 18.624], [1.708, 8.199, 22.239], [3.467, 8.148, 20.287], [-0.056, 1.647, 21.875], [8.761, 5.276, 14.757], [3.458, 6.901, 21.875], [3.389, 1.426, 16.512], [8.704, 8.196, 22.253], [1.574, 0.182, 14.621], [1.704, 5.759, 22.299], [1.691, 2.945, 22.242], [5.203, 9.56, 20.771], [-0.004, 7.874, 18.202], [8.7, 0.501, 22.3], [3.452, 0.175, 20.481], [5.208, 8.197, 22.25], [6.941, 2.579, 18.208], [5.144, 0.213, 16.66], [5.203, 4.31, 20.783], [7.107, 6.472, 16.744], [3.47, 2.782, 18.094], [1.691, 4.051, 18.584], [5.442, 5.188, 16.654], [5.194, 0.5, 22.298], [8.748, 1.462, 18.445], [-0.203, 6.521, 16.645], [6.947, 1.647, 21.882], [5.225, 4.067, 18.566], [8.699, 9.56, 20.773], [5.133, 1.56, 18.294], [8.706, 5.753, 22.304], [3.457, 2.896, 20.294], [-0.115, 1.22, 16.438], [3.455, 5.423, 20.491], [1.762, 0.116, 16.84], [7.008, 1.21, 16.679], [4.939, 6.822, 17.794], [-0.157, 3.964, 16.8], [8.69, 2.944, 22.258], [6.945, 2.894, 20.297], [1.701, 9.565, 20.767], [8.866, 10.064, 14.937], [-0.051, 5.421, 20.49], [3.483, 8.126, 18.203], [1.688, 1.522, 18.32], [-0.073, 2.561, 18.214], [8.672, 3.988, 18.719], [0.268, 9.966, 12.618], [8.65, 9.247, 18.556], [1.537, 5.155, 16.784], [5.241, 9.29, 18.616], [-0.053, 8.146, 20.29], [6.955, 6.901, 21.882], [8.683, 5.262, 17.152], [6.957, 8.145, 20.292], [6.797, 9.418, 14.116], [1.909, 6.833, 17.904], [6.858, 9.189, 16.515], [7.05, 3.937, 16.724], [6.545, 1.216, 10.862], [9.924, 7.797, 14.736], [10.034, 2.95, 13.99], [4.923, 1.628, 12.552], [10.15, 1.029, 14.363], [0.039, 9.145, 16.669]]}, "notes_on_the_results": {"known_limit": "Where our DFT code holds a lanthanide's 4f shell in the core, it uses pslibrary's PAW files with an added f projector. That projector was set by agreement with VASP, so a repeat in VASP isn't wholly independent. "}, "run_times": ["melt and quench of 2 cells with the learned potential PET-MAD, 64 runs (154 atoms): 2,997 to 4,966 s each on 4 vCPUs (AMD EPYC, Intel Xeon).", "r²SCAN relaxation in our DFT code, 128 runs (154 atoms): 98 to 805 s each on 16 vCPUs (AMD EPYC, Intel Xeon).", "HSE06 single point in our DFT code, 4 runs (154 atoms): 372 to 585 s each on 16 vCPUs (AMD EPYC)."]}